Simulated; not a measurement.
{"formula": "K2PbNpCl8", "space_group": "P2/m", "property": "band gap", "method": {"name": "HSE06, without phonons or spin–orbit coupling", "program": "dft", "known_error": "We have no test on such magnets, and in our tests on four magnetic dioxides of actinides HSE06 missed the measured gap by 0.3 eV on average."}, "notes": ["The least direct gap is taken within one spin.", "Spin–orbit coupling, which is left out, splits a partly filled f shell, and may change this gap markedly.", "Coordinates of k are in the reciprocal axes of the conventional cell.", "The remaining notes are on the crystal's structure and ground state.", "A partly filled 5f shell has several states in r²SCAN, and a calculation can end in one that is up to 0.1 eV per atom above the lowest, with another gap and another ranking of the magnetic orders.", "The ground state's moments on neptunium are the spins alone, without the orbital moments that spin–orbit coupling brings. The real moments on neptunium, and their order, may be quite different, or they may vanish.", "r²SCAN puts the filled 5f levels of neptunium too high and the empty ones too low, so the real gap may be much wider than r²SCAN's, as it was by 1.5 to 2 eV in our tests of three dioxides.", "r²SCAN+rVV10 can choose the wrong magnetic order, or give one to a crystal that really has none."], "caution": "The crystal's structure or ground state is in some doubt; see the notes after the results.", "structure": {"cell": {"a": 4.798, "b": 9.687, "c": 7.26, "beta": 91.55}, "sites": [["K", "2i", 0, 0.2475, 0], ["Pb", "1g", 0.5, 0, 0.5], ["Np", "1h", 0.5, 0.5, 0.5], ["Cl", "2m", -0.0043, 0, 0.262], ["Cl", "2n", 0.0062, 0.5, 0.2883], ["Cl", "4o", 0.49, 0.2781, 0.723]], "relaxed_in": "r²SCAN+rVV10", "starting_structure": "a calculated one from the Alexandria database"}, "values": {"band_gap_eV": 2.05, "gap_type": "indirect", "valence_top_at": "zone-boundary point k = (0.5, 0.5, −0.5)", "conduction_bottom_at": "zone-boundary point k = (0.5, 0, 0)", "least_direct_gap_eV": 2.1, "least_direct_gap_at": "zone-boundary point k = (0.5, 0, −0.5)", "band_gap_with_spin_orbit_eV": null}, "ground_state": {"method": "r²SCAN+rVV10", "program": "dft", "energy_above_hull_meV_per_atom": 66, "band_gap_eV": 1.03, "band_gap_with_spin_orbit_eV": 1.0, "magnetic_order": "ferromagnetic", "kind_of_order_is_decided_in_this_method": false}, "notes_on_the_results": {"notes": ["Both edges belong to the majority spin.", "HSE06 with spin–orbit coupling isn't set up here for magnets. The change that the coupling makes in r²SCAN+rVV10 would leave a gap of 2.02 eV, but what it does to this partly filled shell there needn't hold in HSE06.", "The remaining notes are on the crystal's structure and ground state.", "The crystal's relaxation moved far from the starting structure.", "The magnetic order is undecided, since the lowest states are too close to rank with confidence."]}, "run_times": {"this_property": ["HSE06 single point with band energies, 2 runs (12 atoms, 24 k-points, bands at 4 k-points, spin-polarised): 4.0 to 6.0 min each on 16 vCPUs.", "PBEsol+U single point, 2 runs (12 atoms, 12 k-points, spin-polarised): 18 to 27 s each on 4 vCPUs (Intel Xeon).", "PBEsol+U search for the lowest filling of the orbitals (12 atoms, 12 k-points, spin-polarised, light settings): 51 s on 4 vCPUs (Intel Xeon).", "Together these used 2.8 vCPU-hours."]}}